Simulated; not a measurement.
{"what": "Modifying a surface, as before an etch: OH replaced by Br, on hydroxylated anatase TiO₂(001), with 4.7 terminal OH per nm²", "coverage": "2 exchanges in the cell, which is 1.6 per nm², or 2/9 for each (1×1) cell of the unreconstructed face", "series": "The coverage changes, through 1, 2, 4 and 6 in the cell.", "method": "Plane-wave PAW DFT in our DFT code, with a smooth cutoff centred on 570 eV, a Γ-centred 2×2 mesh, a dipole correction, and Gaussian smearing of 0.02 eV, extrapolated to zero. Slabs and gases were relaxed in r²SCAN+rVV10. RPBE, rev-vdW-DF2 and HSE06 are single points on the r²SCAN+rVV10 structures and lattice, and of those only rev-vdW-DF2 has dispersion. The cell keeps the untreated lattice, so a modified layer can be strained. Energies have no zero-point, thermal or spin–orbit terms, and none is a barrier. Each slab's energy had a search for lower electronic states, spin-polarised ones included (a lighter one in HSE06). Each gas is the lowest of a few shapes, in each functional's own lowest spin, which needn't be the measured ground state.", "starting_surface": "Ti₃₆H₁₂O₇₈, over 128.3 Å². The slab was cut from the bulk crystal, with 4 trilayers, of which the lowest 2 are held. Split water has opened every third row of its Ti–O–Ti bridges, at places that were sought with the learned potential PET-MAD and ranked in r²SCAN+rVV10. Its back has the same ending, which is held too. The spacing of the opened rows is this cell's, and the slab leaves out the real clean face's reconstruction. One OH in six gives no hydrogen bond.", "search": "Basin hopping with short anneals, on the learned potentials PET-MAD-XS and PET-MAD-S (1.6), which have no spin, tried 4,329 structures, with the added atoms on the surface, in its bonds and beneath it. The lowest structures with other added elements were also tried here, first on a learned potential. The surface's own atoms could move, but none was added or lost beyond the exchange, which fixes only the net composition. A structure didn't count if a molecule had come off (but for a hydride that hydrogen bonds hold), if two like added atoms had bonded, if one lay among the held atoms, or if it stood over 6 Å above the starting top. DFT calculated 16 of them and relaxed 15, with PET-MAD-S choosing the optimiser's steps. The lowest in this cell needn't be the real surface's form, nor one that it can reach.", "known_errors": "This surface's values haven't been checked against measurements. On elemental metals, r²SCAN+rVV10 overbound 14 measured adatoms by a mean 12% of their bonds (0.41 eV), and RPBE erred by 5%. Against nine measured enthalpies of reactions among main-group gases, the bare electronic energies were off by a mean 2% (0.16 eV) in r²SCAN+rVV10, 8% in RPBE, 5% in rev-vdW-DF2 and 2% in HSE06. Against four of tungsten's fluorides, which also lack spin–orbit coupling, r²SCAN+rVV10 overbound by a mean 7% (0.9 eV). Removal energies haven't been checked against measurements, and aren't etch rates. They can jump by several eV between coverages, with how well the hole heals. Of about 1,600 whose remaining atoms another calculation also reached, a fifth were over 10% lower with the rest in its lowest known form. RPBE's removal energies can be far below the others'. In one test each on Si, TiN and HfO₂, relaxing the slabs in RPBE at its own volume raised them by 1, 5 and 19% (up to 0.65 eV), which closed under a fifth of that difference. A second search, twice as hard and from another seed, ended over 0.05 eV a cell above or below the first in 3 of 78 plain overlayers, and in 33 of 76 rebuilt layers. Those 33 differed by a median 3% of the mean reaction energy (0.04 eV), and four by over 10%. On the same structures and one k-point, VASP differed from our DFT code by a mean 0.7% in both 173 reaction energies (0.01 eV) and 100 removal energies (0.03 eV). Lower structures can still have been missed. A rebuilt layer's shift of levels depends on the structure that its search ended in, which all the methods share. In 76 such layers a second search moved it by a mean 22% (0.24 eV) in r²SCAN+rVV10, and by up to 2 eV, with a change of sign. It moved 78 plain overlayers' shifts by a mean 4%, and seven of those by 0.05 to 0.5 eV.", "lowest_structure_in_r²SCAN+rVV10": "Back bonds broken in the cell, besides those of the atoms that were exchanged: 1. Added atoms that lie beneath a neighbour: 0.", "reaction_energies_eV (negative is downhill)": [{"reaction": "OH(surface) + HBr(g) → Br(surface) + H₂O(g)", "mean_from_the_starting_surface": {"r²SCAN+rVV10": -0.12, "RPBE": -0.02, "rev-vdW-DF2": -0.09, "HSE06": -0.02}, "methods_on_its_sign": "too near zero to tell", "mean_from_1_to_2_in_the_cell": {"r²SCAN+rVV10": -0.14, "RPBE": 0.08, "rev-vdW-DF2": -0.09, "HSE06": 0.04}}, {"reaction": "OH(surface) + 1/2 Br₂(g) → Br(surface) + 1/2 O₂(g) + 1/2 H₂(g)", "mean_from_the_starting_surface": {"r²SCAN+rVV10": 1.84, "RPBE": 1.87, "rev-vdW-DF2": 1.89, "HSE06": 2.06}, "methods_on_its_sign": "they agree"}], "the_modified_layer": {"about": "All in r²SCAN+rVV10, as means over each group. For the surface's own atoms, two numbers are the values before and after the modification. Bonds are judged by distance. A back bond joins two of the starting surface's atoms, other than H and terminal groups, and counts as broken once it's 25% longer or another atom has gone into it. ICOHP (more negative for a stronger covalent bond, and not a bond energy) and the bond order ICOBI come from our DFT code's own, still provisional projection, and compare only between bonds of the same elements. Bader's charges are left out where their basins are in doubt. Löwdin's depend on the projection, and show only trends.", "added_atoms": [{"atoms": "1 Br, bonded to 2 Ti", "height_over_those_Å": 1.63, "Bader_charge_e": -0.61, "Löwdin_charge_e": -0.34, "Br–Ti": {"length_Å": 2.639, "ICOHP_eV": -2.5, "ICOBI": 0.47}}, {"atoms": "1 Br, bonded to 1 Ti", "height_over_those_Å": 2.45, "Bader_charge_e": -0.55, "Löwdin_charge_e": -0.34, "Br–Ti": {"length_Å": 2.464, "ICOHP_eV": -3.63, "ICOBI": 0.84}}], "lowest_and_highest_added_atom_over_the_starting_top_Å": [-0.83, 0.24], "mean_distance_to_the_nearest_like_added_atom_Å": {"Br": 5.77}, "the_surface's_atoms": [{"atoms": "3 Ti, bonded to 1 Br of the added atoms", "rise_Å": -0.04, "Bader_charge_e": [2.31, 2.27], "change_of_Löwdin_charge_e": -0.07, "back_bonds_an_atom": {"before": 4.3, "kept": 3.7, "lost_in_the_exchange": 0.7}, "kept_back_bonds": {"to": "O", "length_Å": [1.93, 1.922], "ICOHP_eV": [-4.43, -4.55], "ICOBI": [0.657, 0.697]}}], "broken_back_bonds_in_the_cell": 1}, "levels_eV": {"about": "The edges are the highest filled and lowest empty levels on the mesh, from the vacuum over the top face. The whole slab's are often states of its untreated back, so the upper half's take only levels with a third or more of their weight above about the starting slab's middle, and can jump by 1 eV or more as a level crosses that share. They are a thin slab's, which may be surface states, and aren't the bulk's ionisation energy or electron affinity.", "edges": {"r²SCAN+rVV10": {"before": {"whole_slab": [-7.97, -5.15], "upper_half": [-7.97, -5.15]}, "after": {"whole_slab": [-7.17, -5.37], "upper_half": [-7.17, -5.37]}}, "HSE06": {"before": {"whole_slab": [-8.77, -4.8], "upper_half": [-8.77, -4.8]}, "after": {"whole_slab": [-7.7, -5.01], "upper_half": [-7.7, -5.01]}}}, "rise_of_the_vacuum_level_over_the_held_atoms'_potential": {"r²SCAN+rVV10": 0.23, "RPBE": 0.24, "rev-vdW-DF2": 0.2, "HSE06": 0.21}}, "other_structures": {"others_that_r²SCAN+rVV10_relaxed_to_within_0.01_to_0.2_eV_a_cell": 7, "some_with_other_sites_or_bonds (which needn't be the next lowest)": [{"r²SCAN+rVV10_energy_above_this_one_eV_a_cell": 0.02, "added_atoms": "1 Br bonded to 1 Ti; 1 Br bonded to 2 Ti. Broken bonds of the surface's own: 0."}]}, "structure": {"about": "Relaxed in r²SCAN+rVV10, in Cartesian Å, and without its 90 deepest atoms.", "cell": [[11.325, 0.0, 0.0], [0.0, 11.325, 0.0], [0.0, 0.0, 31.0]], "added": ["Br 4.12 5.59 14.03", "Br 3.71 11.26 12.96"], "others": ["H 10.87 1.62 13.86", "H 6.61 5.20 13.59", "H 0.01 10.97 13.14", "O 0.00 1.26 13.10", "O 7.42 5.04 13.08", "H 7.55 3.47 13.07", "O 11.30 9.99 13.00", "O 7.57 2.48 12.95", "O 7.61 11.07 12.10", "O 0.02 7.30 12.05", "O 7.49 7.72 12.04", "O 11.27 3.88 12.01", "O 3.75 7.53 11.75", "O 3.81 3.68 11.73", "Ti 3.81 5.61 11.58", "Ti 11.32 9.02 11.53", "Ti 7.57 1.45 11.53", "Ti 7.54 6.02 11.52", "Ti 11.31 2.20 11.50", "Ti 3.74 9.19 11.34", "Ti 7.56 9.42 11.33", "Ti 0.00 5.62 11.33", "Ti 3.77 2.01 11.31", "O 5.67 5.67 11.08", "O 9.38 5.64 11.07", "O 1.92 5.57 11.06", "O 1.86 9.42 11.05", "O 1.85 1.80 11.04", "O 9.47 1.77 11.04", "O 5.65 1.67 11.03", "O 9.45 9.32 11.02", "O 5.63 9.49 11.01"]}, "run_times": ["r²SCAN+rVV10 relaxation of the starting surface in our DFT code, with other functionals' single points (126 atoms): 705 s on 16 vCPUs (AMD EPYC).", "r²SCAN+rVV10 relaxations of a gas in our DFT code, with other functionals' single points, 5 runs (2 to 3 atoms): 29 to 800 s each on 8 vCPUs (AMD EPYC).", "r²SCAN+rVV10 relaxations with the treatment undone, in our DFT code (126 atoms): 477 s on 16 vCPUs (Intel Xeon).", "HSE06 single points in our DFT code, from r²SCAN+rVV10's states (126 atoms): 58 s on one H100.", "basin hopping on the learned potentials PET-MAD-XS and PET-MAD-S (1.6), 2 runs (124 atoms): 1,362 to 1,371 s each on 16 vCPUs (AMD EPYC, Intel Xeon).", "r²SCAN+rVV10 relaxations of a coverage's candidates in our DFT code, with other functionals' single points (124 atoms): 4,793 s on 16 vCPUs (Intel Xeon).", "relaxations with a learned potential, and not DFT (124 atoms): 3 s on one shared H100.", "a look for atoms to remove, on the learned potential PET-MAD-S (1.6): 1 s on 16 vCPUs (AMD EPYC).", "HSE06 single points in our DFT code, from r²SCAN+rVV10's states (124 atoms): 988 s on 32 vCPUs (AMD EPYC)."]}